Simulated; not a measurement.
{"formula": "Y2PdAu", "space_group": "P2_1/m", "property": "electric field gradients and quadrupole couplings", "method": {"name": "r²SCAN", "program": "our DFT code", "known_error": "These runs use's own PAW data, which differ from the ground state's."}, "notes": ["The gradients are for atoms at rest. Vzz is the tensor's principal value of largest size. A coupling is the size of eQVzz/h, for the isotope's tabulated quadrupole moment Q (Stone, IAEA, INDC(NDS)-0833, 2021). A site's number counts its element's sites in the structure's order.", "Spin–orbit coupling is left out, which can move the gradients at and beside Au. In our tests it moved some heavy elements' by next to nothing, and Bi's in Bi₂Se₃ by over half."], "caution": "Some of these results are doubtful; see the notes after them.", "structure": {"cell": {"a": 5.649, "b": 4.608, "c": 7.552, "beta": 109.77}, "sites": [["Y", "2e", 0.2204, 0.25, 0.4319], ["Y", "2e", 0.2284, 0.25, 0.9299], ["Pd", "2e", 0.6705, 0.25, 0.2936], ["Au", "2e", 0.6705, 0.25, 0.7917]], "relaxed_in": "r²SCAN", "starting_structure": "a calculated one from the Alexandria database"}, "values": {"sites": {"Y1": {"Vzz_1e21_V_per_m2": -1.39, "asymmetry": 0.56}, "Y2": {"Vzz_1e21_V_per_m2": -1.23, "asymmetry": 0.42}, "Pd": {"Vzz_1e21_V_per_m2": -6.27, "asymmetry": 0.29, "isotope": "105Pd", "quadrupole_coupling_size_MHz": 100, "highest_NQR_line_MHz": 29.6}, "Au": {"Vzz_1e21_V_per_m2": -16.8, "asymmetry": 0.73, "Vzz_axis": "along b", "isotope": "197Au", "quadrupole_coupling_size_MHz": 222, "highest_NQR_line_MHz": 120}}}, "ground_state": {"method": "r²SCAN", "program": "our DFT code", "energy_above_hull_meV_per_atom": 0, "magnetic_order": "none"}, "notes_on_the_results": {"notes": ["By Löwdin's projections in our DFT code, Au's d orbitals hold 9.57 electrons, and dxy + dx²−y² − (dxz + dyz)/2 − dz² is +0.01, with z along the axis of Vzz. These counts move charge from anions to cations, so they compare only between sites with like neighbours, and to about 0.03 electron. A positive imbalance makes Vzz more positive, but uneven p orbitals, which aren't counted, often outweigh it.", "The gradient at Pd is what is left of large parts that cancel. In our repeats of gradients over 0.3 × 10²¹ V/m² that passed our other checks, our DFT code's and VASP's sizes differed by over a quarter at 3 of 36 sites of Pd.", "The gradient at Au is less sure than the known error says. Those of linear gold(I) were 11 to 38% too small, and those of square-planar gold(III) up to 1.9 mm/s off, most of all where the measured one is near zero.", "At Y1, Y2 and Pd, a coarser mesh of k-points may change the gradient by up to a quarter, or by 0.04 × 10²¹ V/m² where it is small.", "The remaining notes are on the crystal's structure and ground state.", "Learned potentials relaxed some other structures of this formula and put them higher, and DFT didn't calculate them, so one may still be lower."]}, "run_times": {"this_property": ["Our DFT code, r²SCAN single point with electric field gradients (8 atoms, 2,112 k-points): 60 s on 16 vCPUs (Intel Xeon).", "Our DFT code, r²SCAN single point with electric field gradients on a coarser k-mesh as a check (8 atoms, 972 k-points): 1.8 min on 4 vCPUs (Intel Xeon).", "Our DFT code, r²SCAN single point (8 atoms, 490 k-points): 15 s on 16 vCPUs (AMD EPYC).", "Together these used 27 vCPU-minutes."]}}